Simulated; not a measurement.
{"formula": "AlBr3", "space_group": "P2_1/c", "property": "relaxed structure and ground state", "method": {"name": "PBEsol", "program": "VASP 6.6.1", "in_general": "The crystal is relaxed with density functional theory in VASP, a plane-wave PAW code, using PBEsol, a GGA functional, with spin. DFT starts from a learned potential's guess (PET-MAD or PET-OMat) where that lies near the starting structure, and from the starting structure too where the guess goes far. A few collinear magnetic orders are tried wherever a moment survives, and the relaxation keeps the starting symmetry unless such an order lowers it. All this is at 0 K, for perfectly ordered crystals, without zero-point energy, spin–orbit coupling, a Hubbard U or long-range dispersion forces. VASP gives the energies, forces and stresses, and our own optimiser moves the atoms and the cell, with the stress corrected for the finite cutoff."}, "values": {"volume_Å3_per_atom": 39.27, "density_g_per_cm3": 2.82, "formation_energy_eV_per_atom": -1.06, "band_gap_eV": 4.07, "least_direct_gap_eV": 4.08, "magnetic_order": "none"}, "structure": {"cell": {"a": 7.265, "b": 10.249, "c": 8.46, "beta": 94.15}, "sites": [["Al", "4e", 0.2001, 0.0703, 0.0574], ["Br", "4e", 0.0952, 0.5542, 0.3254], ["Br", "4e", 0.2472, 0.2196, 0.4937], ["Br", "4e", 0.4087, 0.5455, 0.7095]], "relaxed_in": "PBEsol", "starting_structure": "a measured one from the Crystallography Open Database", "before_relaxation": {"space_group": "P2_1/c", "cell": {"a": 7.525, "b": 7.095, "c": 10.301, "beta": 96.45}, "sites": [["Al", "4e", 0.1975, 0.0918, 0.0508], ["Br", "4e", 0.0815, 0.5686, 0.3537], ["Br", "4e", 0.2499, 0.1075, 0.5096], ["Br", "4e", 0.4007, 0.5847, 0.6676]]}}, "measured": ["The calculation began from the structure of COD 1557154 (Acta Chemica Scandinavica, 1997, doi:10.3891/acta.chem.scand.51-0442)."], "notes_on_the_results": {"notes": ["Relaxed AlBr₃: space group P2_1/c, 16 atoms in the primitive cell, 39.27 Å³ per atom, 2.82 g/cm³", "Neighbours: Al has 4 Br (2 at 2.25, 1 at 2.42 and 1 at 2.43 Å) [AlBr₄ tetrahedron, angles 93 to 122°]. Br1 has 2 Al at 2.42 and 2.43 Å (87° apart). Br2 has 1 Al at 2.25 Å. Br3 has 1 Al at 2.25 Å. The shortest Al–Al distance is 3.33 Å.", "The strongest bonds, judged by their lengths, form separate Al₂Br₆ groups, and the shortest contact between those is Al–Br at 3.76 Å.", "DFT ends in this structure from a learned potential's guess, which lay near the starting structure.", "Formation energy: −1.060 eV per atom, from fcc Al (space group Fm-3m) and solid Br₂ (space group Cmce).", "Magnetism: no moments survive from a start with parallel spins.", "Band gap (PBEsol): 4.07 eV, indirect, from a point near k = (0.38, 0, 0.2) to Γ. The least direct gap is 4.08 eV, at Γ. Here k is in the reciprocal axes of the conventional cell."]}, "run_times": {"this_calculation": ["VASP, PBEsol single point (16 atoms, 12 k-points, spin-polarised, light settings): 31 s on 32 vCPUs (Intel Xeon).", "The learned potential PET-OMat, finite-difference Hessian to precondition DFT's relaxation, 3 runs (16 atoms): 8 to 13 s each on 4 vCPUs (Intel Xeon), summing to 29 s.", "VASP, PBEsol relaxation, unconverged (16 atoms, 12 k-points, 26 steps): 8.3 min on 32 vCPUs (AMD EPYC).", "VASP, PBEsol relaxation, 2 runs (16 atoms, 3 steps): 56 s (8 k-points) and 2.0 min (36 k-points) on 32 vCPUs (AMD EPYC).", "VASP, PBEsol single point with band energies (16 atoms, 16 k-points, bands at 95 k-points): 2.2 min on 32 vCPUs (AMD EPYC).", "Together these used 7.5 vCPU-hours."]}}